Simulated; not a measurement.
{"formula": "La4Bi3", "space_group": "I-43d", "property": "surface energy and work function", "of": {"face": "(1 0 0)", "terminations": ["half a plane of La, with Bi at 0.54 Å beneath it as cut", "half a plane of La, with 2 Bi at 0.70 Å beneath it as cut"]}, "method": {"name": "r²SCAN+rVV10 on a slab", "program": "dft", "known_error": "In our r²SCAN tests on four faces of Fe and Ni, work functions were 0.25 to 1.0 eV too low, and Fe's mean surface energy matched measurement; other magnets' are untested."}, "notes": ["Those differ slightly, which adds to the error of any difference between the runs, and can by itself fail a check.", "The slab was started in the crystal's magnetic order, and no other was tried at the face.", "The surface stress is rough: in our test on one face of a metal, it went from 0.8 to 1.9 N/m with the mesh and the thickness.", "The cut leaves half of one plane on each side, and a face that ends in a whole plane can have very different values.", "The cut breaks 16.5 La–Bi (3.28 to 3.55 Å) and 5.1 La–La (3.80 Å) bonds per nm², for the two new faces together.", "The slab's two sides differ, so its energy and stress are their means, and any pair of numbers is in the order of the terminations.", "The slab is bare and stoichiometric. A learned potential (PET-OMat) chose its cut and starting positions, from which r²SCAN+rVV10 relaxed it, with its middle held. A reconstruction may have been missed, and no other thickness was tried.", "The values leave out spin–orbit coupling."], "caution": "Some of these results are doubtful; see the notes after them.", "structure": {"cell": {"a": 9.86}, "sites": [["La", "16c", 0.0707, 0.0707, 0.0707], ["Bi", "12a", 0.375, 0, 0.25]], "relaxed_in": "r²SCAN+rVV10", "starting_structure": "a calculated one from the Materials Project", "slab": {"atoms": 84, "thickness_A": 14.8, "surface_cell": {"a": 9.86, "b": 19.72, "gamma": 90.0}}}, "values": {"mean_surface_energy_J_per_m2": 0.9, "work_function_eV": [2.87, 3.22], "mean_tensile_surface_stress_averaged_over_directions_N_per_m": 0.1, "outer_atoms_move_out_from_slab_middle_A": [{"La": -0.37}, {"La": -1.02}]}, "ground_state": {"method": "r²SCAN+rVV10", "program": "dft", "energy_above_hull_meV_per_atom": 16, "magnetic_order": "ferromagnetic"}, "notes_on_the_results": {"notes": ["Relaxing forms new La–Bi bonds of 3.40 Å in place of severed ones.", "It moves La atoms by up to 2.2 Å, so the values are of a face that has rearranged, and may no longer end as it was cut.", "Another cut of this face gives 0.93 J/m², as the mean of its two sides.", "Another cut of this face gives 0.97 J/m².", "The remaining notes are on the crystal's structure and ground state.", "DFT often gives a metal weak moments that the real one lacks, so this one's may not be real."]}, "run_times": {"this_property": ["The learned potential PET-OMat, first guess at the structure, which DFT may not use (14 atoms): 7 s on 4 vCPUs (Intel Xeon).", "The learned potential PET-OMat, screening and relaxations of candidate slabs, 3 runs (at most 96 atoms): from 64 s (1 face) to 1.7 min (8 faces) on 16 vCPUs, summing to 4.2 min.", "r²SCAN+rVV10 relaxation in a fixed cell, 4 runs (spin-polarised, cell with vacuum): from 5.2 min (28 atoms, 25 k-points, 6 steps) to 12 min (42 atoms, 15 k-points, 5 steps) on 16 vCPUs (AMD EPYC), summing to 33 min.", "r²SCAN+rVV10 relaxation in a fixed cell (56 atoms, 15 k-points, spin-polarised, cell with vacuum, 5 steps): 23 min on 32 vCPUs (AMD EPYC).", "r²SCAN+rVV10 relaxation in a fixed cell (42 atoms, 16 k-points, spin-polarised, cell with vacuum, 7 steps): 16 s on one H100 GPU.", "r²SCAN+rVV10 single point, 4 runs (spin-polarised): from 8.9 min (14 atoms, 476 k-points) to 72 min (28 atoms, 49 k-points, cell with vacuum) on 16 vCPUs (AMD EPYC), summing to 3.1 h.", "r²SCAN+rVV10 single point (28 atoms, 238 k-points, spin-polarised): 26 min on 32 vCPUs (AMD EPYC).", "r²SCAN+rVV10 single point, 5 runs (spin-polarised): from 10 s (14 atoms, 504 k-points) to 41 s (84 atoms, 18 k-points, cell with vacuum) on one H100 GPU, summing to 99 s.", "r²SCAN+rVV10 single point, 2 runs (spin-polarised, cell with vacuum): 6.4 min (42 atoms, 36 k-points) and 19 min (84 atoms, 14 k-points) on 32 vCPUs (AMD EPYC).", "r²SCAN+rVV10 single point (14 atoms, 490 k-points, spin-polarised): 6.8 min on 16 vCPUs (AMD EPYC).", "r²SCAN+rVV10 relaxation in a fixed cell, 2 runs (84 atoms, spin-polarised, cell with vacuum, 4 steps): 5.0 h (8 k-points) and 8.1 h (10 k-points) on 32 vCPUs.", "r²SCAN+rVV10 single point (28 atoms, 238 k-points, spin-polarised): 5.0 min on 32 vCPUs (AMD EPYC).", "r²SCAN+rVV10 single point, with its SCF unconverged (56 atoms, 28 k-points, spin-polarised, cell with vacuum): 4.0 h on 32 vCPUs (AMD EPYC).", "r²SCAN+rVV10 single point, out of memory (56 atoms, 28 k-points, spin-polarised, cell with vacuum): 7 s on 32 vCPUs (AMD EPYC).", "r²SCAN+rVV10 single point, unfinished (56 atoms, 28 k-points, spin-polarised, cell with vacuum): 5.0 h on 32 vCPUs (AMD EPYC).", "Together these used 809 vCPU-hours and 1.9 min of an H100.", "These runs were for 8 cuts of its faces together."]}}